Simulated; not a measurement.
{"formula": "Ba2B2O5", "space_group": "P2_1/c", "property": "relaxed structure and formation energy", "method": {"name": "r²SCAN", "program": "dft", "known_error": "On oxides and halides in our tests, it missed measured formation enthalpies by 0.07 eV per atom and volumes by 1% on average. Its competing phases and elements may have used any of our builds. Put on one zero, their energies agreed within 0.13 meV per atom in nine of ten, but about one magnetic run in fifty ended in another state."}, "notes": ["A learned potential took the relaxation's first steps, and DFT finished it. No distortion of lower symmetry was looked for, except any that an order of spins or orbitals brings, so the crystal may be unstable against one.", "The hull is built from a list of measured and predicted phases of these elements, in the same method. Most of those were relaxed by a learned potential and then loosely by DFT, which in a few left the potential's cell as it was.", "A label such as Ba1 counts that element's sites, in the structure's order.", "The formation energy is relative to bcc Ba, α-rhombohedral B and O₂ molecules.", "The relaxed crystal is itself among the listed phases, one from the Materials Project.", "The gap in r²SCAN is typically 20 to 30% too narrow, by our tests."], "values": {"formation_energy_eV_per_atom": -2.967, "energy_above_hull_meV_per_atom": 11, "cohesive_energy_eV_per_atom": 6.37, "band_gap_eV": 4.39, "gap_is_direct": false, "least_direct_gap_eV": 4.41, "density_g_per_cm3": 4.31, "volume_Å3_per_atom": 16.1, "magnetic_order": "none", "dimensions_of_bonding": 3, "is_polar": false, "nearest_neighbours_Å": {"B–O": 1.35, "Ba–O": 2.62}, "neighbours": {"Ba1": "6 O at 2.62 to 2.75 Å", "Ba2": "8 O (7 at 2.63 to 2.85 and 1 at 3.33 Å) [1 more O at 3.92 Å]", "B1 and B2": "3 O at 1.35 to 1.43 Å", "O1, O2, O3 and O5": "1 B at 1.35 to 1.36 Å and 3 Ba at 2.62 to 2.85 Å", "O4": "2 B at 1.43 Å (136° apart) and 2 Ba at 2.85 and 3.33 Å"}, "shortest_distances_of_other_pairs_Å": {"Ba–B": 3.12, "Ba–Ba": 3.76}, "lowest_mixture_of_other_formulas": [{"formula": "Ba3(BO3)2", "space_group": "C2/c", "share_of_atoms": 0.611, "formation_energy_eV_per_atom": -3.026, "structure_is_from": "our own calculations"}, {"formula": "BaB2O4", "space_group": "P2_1/c", "share_of_atoms": 0.389, "formation_energy_eV_per_atom": -2.903, "structure_is_from": "our own calculations"}], "energy_above_that_mixture_meV_per_atom": 11}, "structure": {"cell": {"a": 10.67, "b": 4.251, "c": 13.24, "beta": 105.13}, "sites": [["Ba", "4e", 0.078, 0.224, 0.4101], ["Ba", "4e", 0.4011, 0.7456, 0.8616], ["B", "4e", 0.2035, 0.1775, 0.185], ["B", "4e", 0.3232, 0.6628, 0.5706], ["O", "4e", 0.0864, 0.216, 0.1154], ["O", "4e", 0.2235, 0.7201, 0.4854], ["O", "4e", 0.2328, 0.2287, 0.7868], ["O", "4e", 0.3086, 0.0178, 0.1578], ["O", "4e", 0.4474, 0.7447, 0.0778]], "relaxed_in": "r²SCAN", "before_relaxation": {"source": "a calculated one from the Materials Project", "space_group": "P2_1/c", "cell": {"a": 10.727, "b": 4.266, "c": 13.304, "beta": 105.2}, "sites": [["Ba", "4e", 0.0774, 0.2228, 0.4096], ["Ba", "4e", 0.4003, 0.7471, 0.8612], ["B", "4e", 0.203, 0.1761, 0.1843], ["B", "4e", 0.3232, 0.6642, 0.5709], ["O", "4e", 0.0869, 0.216, 0.1142], ["O", "4e", 0.2244, 0.7196, 0.4853], ["O", "4e", 0.2314, 0.2299, 0.7856], ["O", "4e", 0.3074, 0.0142, 0.1578], ["O", "4e", 0.4471, 0.7434, 0.079]]}}, "notes_on_the_results": {"notes": ["Through its 6 O, Ba1 shares edges with 6 Ba, and corners with 6 B. Through its 8 O, Ba2 shares edges with 6 Ba and 3 B, and corners with 2 Ba and 4 B. Through its 3 O, B1 shares an edge with 1 Ba, and corners with 6 Ba and 1 B (B–O–B 136°). Through its 3 O, B2 shares edges with 2 Ba, and corners with 4 Ba and 1 B (B–O–B 136°).", "Another structure of this formula, one from the Materials Project in space group P2_1/c too but with its atoms arranged differently, lies 7 meV per atom below the crystal. That structure has a formation energy of −2.974 eV per atom and 15.9 Å³ per atom, and is listed with 36 atoms in its primitive cell. On its own mesh of k-points, that structure's gap is 4.6 eV in r²SCAN.", "The BaB₂O₄ in the mixture lies 8 meV per atom below a measured form, which is in space group R3c (COD 2015570).", "No moments survive from a start with parallel spins.", "The band gap is indirect, from the zone-boundary point k = (0.5, 0, 0) to Γ. The least direct gap lies at Γ. Here k is in the reciprocal axes of the conventional cell."]}, "run_times": {"relaxation_and_ground_state": ["The learned potential PET-MAD, first guess at the structure, which DFT may not use (36 atoms): 17 s on 4 vCPUs (AMD EPYC).", "r²SCAN single point, 2 runs (36 atoms): 9 s (72 k-points) and 12 s (18 k-points, spin-polarised) on 16 vCPUs (AMD EPYC).", "r²SCAN relaxation (36 atoms, 18 k-points, 7 steps): 14 s on 16 vCPUs (AMD EPYC).", "r²SCAN single point with band energies, 3 runs (36 atoms, 18 k-points): from 10 s (bands at 10 k-points) to 20 s (bands at 54 k-points) on 16 vCPUs (AMD EPYC), summing to 44 s.", "Together these used 22 vCPU-minutes."]}}